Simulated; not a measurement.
{"material": "monolayer TiS₃ on Ti(0001)", "family": "contacts to monolayer semiconductors", "design": {"channel": "TiS3", "contact": "Ti", "face": null}, "system": "monolayer TiS₃ on Ti(0001)", "channel": "TiS₃", "contact": "Ti", "contact_structure": "hcp", "contact_face": "(0001)", "method": "One unstrained sheet on a slab of the contact, relaxed in r²SCAN+rVV10 by our DFT code, with 0.1 eV of Gaussian smearing, from a structure that the learned potential PET-MAD had chosen and relaxed. The free sheet's HSE06 band edges, with spin–orbit shifts from r²SCAN in VASP, are placed by the electrostatic potential at the sheet's innermost atoms. The values are the cells' weighted mean.", "check_against_measurements": {"summary": "Against published spectra of 18 monolayers on clean conductors (such as those of Bruix et al.), hole barriers were 0.20 eV off (root mean square, and 0.64 at worst), and the change from one channel to another 0.13 eV off, while three monolayer transistors' electron barriers (Xing et al. and Liu et al.) were 0.16 to 0.63 eV under the calculated ones. The change from one contact to another is much less sure: in those spectra it was 0.23 eV off, no better than predicting no change (0.20), and in devices, mostly of thicker flakes that were calculated as one sheet, it was 0.34 eV off against 0.42, a gain that rests on one laboratory's series, with only 5 of 14 large calculated changes measured at half their size or more. One more measured contact gave no result, as its relaxation didn't settle. A later comparison, with one spectrum each of MoSSe, WSSe, PtTe₂, phosphorene, arsenene and PbI₂ (such as that of Sakano et al.), was worse: their hole barriers were 0.38 eV off (0.73 for phosphorene), and a change of channel 0.41 eV, against 0.73 for predicting none. Beyond those, only the dichalcogenides of Mo and W, PtSe₂, InSe and GaSe were compared. The other properties, the metallic compounds and most of the other contacts weren't.", "properties": {"electron barrier": {"bar": "missed, with an error of 0.23 eV in a change of contact in spectra, against 0.20 for predicting no change, though it met the bar in devices and, over all the spectra, for a change of channel", "least_change_taken_as_resolved": "0.45 eV"}, "hole barrier": {"bar": "missed, with an error of 0.23 eV in a change of contact in spectra, against 0.20 for predicting no change, though it met the bar in devices and, over all the spectra, for a change of channel", "least_change_taken_as_resolved": "0.45 eV"}}, "failed": {"a barrier's change between two contacts, against spectra": "an error in a change of 0.23 eV, against a bar of 0.40 and 0.20 for predicting no change, though it beat that against devices"}}, "limits": "This is an ideal, clean and static contact to an undoped sheet, unlike a metal that is evaporated straight onto one. The free sheet's edges are moved rigidly, which leaves out the contact's screening of the gap and the mixing of their states. Barriers read from transistors can be far lower. Only pure Fe, Co and Ni have spin, and no charge density wave is looked for, though a contact's free top layer can relax into one. The sheet can shift one thin slab's work function by up to about 0.3 eV.", "caution": "Some of these results are doubtful; see the notes after them.", "definitions": "The electron barrier is the sheet's conduction edge less the Fermi level, and the hole barrier the Fermi level less its valence edge. The spacing is between the two facing planes of atoms. The work of separation parts the two without letting either relax.", "free_sheet": {"structure": "ZrSe₃ type", "lattice_A": [3.401, 5.006], "ionisation_energy_eV": 5.817, "electron_affinity_eV": 4.702}, "values": {"electron_barrier_eV": -0.01, "hole_barrier_eV": 1.126, "work_function_of_slab_underside_eV": 4.676, "vacuum_level_change_on_adding_sheet_eV": 0.178, "rigid_work_of_separation_J_per_m2": 6.853, "spacing_between_outer_planes_A": 1.66}, "cells": [{"contact_thickness": "4 planes", "contact_strains": [-0.0043, -0.0129], "area_A2": 102.15, "weight": 0.5, "values": {"electron_barrier_eV": -0.014, "hole_barrier_eV": 1.129, "work_function_of_slab_underside_eV": 4.676, "vacuum_level_change_on_adding_sheet_eV": 0.173, "rigid_work_of_separation_J_per_m2": 6.83, "spacing_between_outer_planes_A": 1.662}, "largest_force_eV_per_A": 0.027, "structure_from_learned_potential": {"cell_A": [[0.0, 5.006, 0.0], [-20.406, 0.0, 0.0], [0.0, 0.0, 28.672]], "symbols": ["Ti", "Ti", "S", "S", "S", "S", "S", "S", "Ti", "Ti", "S", "S", "S", "S", "S", "S", "Ti", "Ti", "S", "S", "S", "S", "S", "S", "Ti", "Ti", "S", "S", "S", "S", "S", "S", "Ti", "Ti", "S", "S", "S", "S", "S", "S", "Ti", "Ti", "S", "S", "S", "S", "S", "S", "Ti", "Ti", "Ti", "Ti", "Ti", "Ti", "Ti", "Ti", "Ti", "Ti", "Ti", "Ti", "Ti", "Ti", "Ti", "Ti", "Ti", "Ti", "Ti", "Ti", "Ti", "Ti", "Ti", "Ti", "Ti", "Ti", "Ti", "Ti", "Ti", "Ti", "Ti", "Ti", "Ti", "Ti", "Ti", "Ti", "Ti", "Ti", "Ti", "Ti", "Ti", "Ti", "Ti", "Ti", "Ti", "Ti", "Ti", "Ti", "Ti", "Ti", "Ti", "Ti", "Ti", "Ti", "Ti", "Ti"], "positions_A": [[-28.657, 5.174, 20.018], [-27.146, 7.696, 17.367], [-29.028, 6.65, 15.65], [-26.932, 6.215, 21.461], [-27.519, 9.154, 15.539], [-26.896, 9.194, 21.484], [-28.757, 7.661, 19.114], [-26.946, 5.165, 18.226], [-25.194, 5.216, 19.994], [-23.521, 7.739, 17.471], [-25.91, 6.61, 15.596], [-23.547, 6.257, 21.551], [-24.314, 9.091, 15.529], [-23.534, 9.226, 21.548], [-25.268, 7.707, 19.016], [-23.436, 5.224, 18.252], [-21.793, 5.236, 20.147], [-20.015, 7.524, 17.574], [-22.563, 6.504, 15.509], [-20.096, 6.246, 21.649], [-20.734, 8.812, 15.697], [-20.101, 9.218, 21.672], [-21.842, 7.72, 19.179], [-20.075, 5.129, 18.409], [-18.367, 5.217, 20.168], [-16.739, 7.6, 17.445], [-18.73, 6.382, 15.897], [-16.626, 6.217, 21.626], [-16.822, 8.996, 15.443], [-16.647, 9.193, 21.604], [-18.377, 7.659, 19.224], [-16.718, 5.135, 18.293], [-14.988, 5.177, 20.046], [-13.348, 7.653, 17.379], [-14.991, 6.621, 15.669], [-13.267, 6.171, 21.536], [-13.31, 9.173, 15.514], [-13.284, 9.142, 21.495], [-15.022, 7.635, 19.123], [-13.321, 5.138, 18.243], [-11.611, 5.153, 20.017], [-10.045, 7.685, 17.356], [-11.736, 6.648, 15.727], [-9.935, 6.18, 21.524], [-10.238, 9.146, 15.468], [-9.913, 9.142, 21.511], [-11.655, 7.633, 19.107], [-9.938, 5.152, 18.21], [-1.233, 2.707, 13.739], [0.097, 0.498, 14.126], [-4.07, 2.412, 13.933], [-2.69, -0.011, 13.784], [-7.117, 2.443, 13.955], [-5.608, -0.098, 13.977], [-10.198, 2.428, 13.977], [-8.683, -0.03, 13.957], [-13.312, 2.397, 14.015], [-11.798, -0.041, 13.957], [-16.158, 2.571, 13.702], [-14.863, -0.109, 13.96], [-18.903, 3.074, 14.24], [-17.605, 0.438, 13.898], [-1.458, 0.834, 11.617], [-20.406, 3.337, 11.617], [-4.373, 0.834, 11.617], [-2.915, 3.337, 11.617], [-7.288, 0.834, 11.617], [-5.83, 3.337, 11.617], [-10.203, 0.834, 11.617], [-8.746, 3.337, 11.617], [-13.118, 0.834, 11.617], [-11.661, 3.337, 11.617], [-16.034, 0.834, 11.617], [-14.576, 3.337, 11.617], [-18.949, 0.834, 11.617], [-17.491, 3.337, 11.617], [-1.458, 2.503, 9.2], [0.0, 0.0, 9.2], [-4.373, 2.503, 9.2], [-2.915, 0.0, 9.2], [-7.288, 2.503, 9.2], [-5.83, 0.0, 9.2], [-10.203, 2.503, 9.2], [-8.746, 0.0, 9.2], [-13.118, 2.503, 9.2], [-11.661, 0.0, 9.2], [-16.034, 2.503, 9.2], [-14.576, 0.0, 9.2], [-18.949, 2.503, 9.2], [-17.491, 0.0, 9.2], [-1.458, 0.834, 7.0], [-20.406, 3.337, 7.0], [-4.373, 0.834, 7.0], [-2.915, 3.337, 7.0], [-7.288, 0.834, 7.0], [-5.83, 3.337, 7.0], [-10.203, 0.834, 7.0], [-8.746, 3.337, 7.0], [-13.118, 0.834, 7.0], [-11.661, 3.337, 7.0], [-16.034, 0.834, 7.0], [-14.576, 3.337, 7.0], [-18.949, 0.834, 7.0], [-17.491, 3.337, 7.0]]}, "structure_after_dft": {"cell_A": [[0.0, 5.006, 0.0], [-20.406, 0.0, 0.0], [0.0, 0.0, 28.672]], "symbols": ["Ti", "Ti", "S", "S", "S", "S", "S", "S", "Ti", "Ti", "S", "S", "S", "S", "S", "S", "Ti", "Ti", "S", "S", "S", "S", "S", "S", "Ti", "Ti", "S", "S", "S", "S", "S", "S", "Ti", "Ti", "S", "S", "S", "S", "S", "S", "Ti", "Ti", "S", "S", "S", "S", "S", "S", "Ti", "Ti", "Ti", "Ti", "Ti", "Ti", "Ti", "Ti", "Ti", "Ti", "Ti", "Ti", "Ti", "Ti", "Ti", "Ti", "Ti", "Ti", "Ti", "Ti", "Ti", "Ti", "Ti", "Ti", "Ti", "Ti", "Ti", "Ti", "Ti", "Ti", "Ti", "Ti", "Ti", "Ti", "Ti", "Ti", "Ti", "Ti", "Ti", "Ti", "Ti", "Ti", "Ti", "Ti", "Ti", "Ti", "Ti", "Ti", "Ti", "Ti", "Ti", "Ti", "Ti", "Ti", "Ti", "Ti"], "positions_A": [[-29.15, 5.101, 20.059], [-27.518, 7.701, 17.38], [-29.15, 6.676, 15.752], [-27.451, 6.135, 21.545], [-27.61, 9.164, 15.497], [-27.433, 9.104, 21.552], [-29.15, 7.618, 19.153], [-27.47, 5.133, 18.266], [-25.763, 5.12, 20.027], [-24.156, 7.672, 17.378], [-25.977, 6.653, 15.747], [-24.056, 6.159, 21.502], [-24.467, 9.124, 15.512], [-24.019, 9.128, 21.489], [-25.801, 7.635, 19.112], [-24.078, 5.149, 18.23], [-22.355, 5.164, 19.976], [-20.617, 7.561, 17.317], [-22.694, 6.6, 15.633], [-20.656, 6.206, 21.461], [-21.006, 9.025, 15.45], [-20.637, 9.174, 21.468], [-22.367, 7.663, 19.03], [-20.664, 5.147, 18.2], [-18.946, 5.202, 19.968], [-17.272, 7.561, 17.312], [-18.946, 6.494, 15.924], [-17.237, 6.208, 21.46], [-16.886, 9.026, 15.447], [-17.256, 9.176, 21.47], [-18.945, 7.698, 19.057], [-17.229, 5.147, 18.199], [-15.538, 5.164, 19.975], [-13.739, 7.671, 17.378], [-15.202, 6.6, 15.635], [-13.838, 6.159, 21.504], [-13.428, 9.124, 15.512], [-13.875, 9.128, 21.489], [-15.526, 7.664, 19.03], [-13.816, 5.149, 18.23], [-12.131, 5.121, 20.028], [-10.379, 7.703, 17.382], [-11.919, 6.653, 15.749], [-10.442, 6.135, 21.546], [-10.286, 9.165, 15.498], [-10.461, 9.104, 21.553], [-12.094, 7.636, 19.114], [-10.424, 5.133, 18.267], [-1.332, 2.626, 13.709], [0.171, 0.67, 14.042], [-4.186, 2.425, 13.936], [-2.665, -0.026, 13.911], [-7.207, 2.437, 13.971], [-5.672, -0.034, 13.978], [-10.282, 2.437, 13.972], [-8.745, -0.015, 13.963], [-13.303, 2.425, 13.937], [-11.818, -0.034, 13.98], [-16.158, 2.623, 13.709], [-14.826, -0.027, 13.911], [-18.949, 3.276, 14.252], [-17.663, 0.672, 14.044], [-1.458, 0.834, 11.65], [-20.406, 3.337, 11.65], [-4.373, 0.834, 11.65], [-2.915, 3.337, 11.65], [-7.288, 0.834, 11.65], [-5.83, 3.337, 11.65], [-10.203, 0.834, 11.65], [-8.746, 3.337, 11.65], [-13.118, 0.834, 11.65], [-11.661, 3.337, 11.65], [-16.034, 0.834, 11.65], [-14.576, 3.337, 11.65], [-18.949, 0.834, 11.65], [-17.491, 3.337, 11.65], [-1.458, 2.503, 9.238], [0.0, 0.0, 9.238], [-4.373, 2.503, 9.238], [-2.915, 0.0, 9.238], [-7.288, 2.503, 9.238], [-5.83, 0.0, 9.238], [-10.203, 2.503, 9.238], [-8.746, 0.0, 9.238], [-13.118, 2.503, 9.238], [-11.661, 0.0, 9.238], [-16.034, 2.503, 9.238], [-14.576, 0.0, 9.238], [-18.949, 2.503, 9.238], [-17.491, 0.0, 9.238], [-1.458, 0.834, 7.067], [-20.406, 3.337, 7.067], [-4.373, 0.834, 7.067], [-2.915, 3.337, 7.067], [-7.288, 0.834, 7.067], [-5.83, 3.337, 7.067], [-10.203, 0.834, 7.067], [-8.746, 3.337, 7.067], [-13.118, 0.834, 7.067], [-11.661, 3.337, 7.067], [-16.034, 0.834, 7.067], [-14.576, 3.337, 7.067], [-18.949, 0.834, 7.067], [-17.491, 3.337, 7.067]]}}, {"contact_thickness": "5 planes", "contact_strains": [-0.0043, -0.0129], "area_A2": 102.15, "weight": 0.5, "values": {"electron_barrier_eV": -0.007, "hole_barrier_eV": 1.122, "work_function_of_slab_underside_eV": 4.676, "vacuum_level_change_on_adding_sheet_eV": 0.183, "rigid_work_of_separation_J_per_m2": 6.875, "spacing_between_outer_planes_A": 1.658}, "largest_force_eV_per_A": 0.029, "structure_from_learned_potential": {"cell_A": [[0.0, 5.006, 0.0], [-20.406, 0.0, 0.0], [0.0, 0.0, 31.038]], "symbols": ["Ti", "Ti", "S", "S", "S", "S", "S", "S", "Ti", "Ti", "S", "S", "S", "S", "S", "S", "Ti", "Ti", "S", "S", "S", "S", "S", "S", "Ti", "Ti", "S", "S", "S", "S", "S", "S", "Ti", "Ti", "S", "S", "S", "S", "S", "S", "Ti", "Ti", "S", "S", "S", "S", "S", "S", "Ti", "Ti", "Ti", "Ti", "Ti", "Ti", "Ti", "Ti", "Ti", "Ti", "Ti", "Ti", "Ti", "Ti", "Ti", "Ti", "Ti", "Ti", "Ti", "Ti", "Ti", "Ti", "Ti", "Ti", "Ti", "Ti", "Ti", "Ti", "Ti", "Ti", "Ti", "Ti", "Ti", "Ti", "Ti", "Ti", "Ti", "Ti", "Ti", "Ti", "Ti", "Ti", "Ti", "Ti", "Ti", "Ti", "Ti", "Ti", "Ti", "Ti", "Ti", "Ti", "Ti", "Ti", "Ti", "Ti", "Ti", "Ti", "Ti", "Ti", "Ti", "Ti", "Ti", "Ti", "Ti", "Ti", "Ti", "Ti", "Ti", "Ti"], "positions_A": [[-28.716, 5.168, 22.27], [-27.116, 7.669, 19.76], [-29.06, 6.592, 18.006], [-26.995, 6.215, 23.756], [-27.565, 9.058, 17.854], [-26.987, 9.207, 23.8], [-28.83, 7.652, 21.353], [-26.938, 5.171, 20.568], [-25.231, 5.204, 22.358], [-23.466, 7.791, 19.808], [-25.988, 6.572, 17.888], [-23.568, 6.246, 23.878], [-24.408, 9.054, 17.914], [-23.525, 9.214, 23.892], [-25.258, 7.714, 21.376], [-23.468, 5.242, 20.61], [-21.794, 5.225, 22.448], [-19.962, 7.631, 19.91], [-22.652, 6.518, 17.792], [-20.136, 6.24, 23.966], [-20.894, 8.822, 17.994], [-20.103, 9.215, 23.963], [-21.775, 7.718, 21.49], [-20.088, 5.193, 20.703], [-18.4, 5.229, 22.495], [-16.624, 7.478, 19.897], [-18.978, 6.317, 18.163], [-16.734, 6.209, 24.038], [-17.31, 8.822, 18.003], [-16.751, 9.176, 24.008], [-18.331, 7.704, 21.599], [-16.713, 5.146, 20.7], [-15.056, 5.191, 22.51], [-13.464, 7.601, 19.706], [-15.185, 6.558, 18.062], [-13.346, 6.176, 23.966], [-13.465, 9.097, 17.816], [-13.34, 9.147, 23.964], [-15.023, 7.674, 21.579], [-13.467, 5.127, 20.613], [-11.739, 5.157, 22.35], [-10.219, 7.627, 19.675], [-11.831, 6.616, 18.051], [-9.984, 6.19, 23.773], [-10.26, 9.105, 17.806], [-9.986, 9.15, 23.793], [-11.802, 7.631, 21.447], [-10.072, 5.13, 20.545], [-1.357, 2.75, 16.035], [-0.057, 0.513, 16.46], [-4.16, 2.4, 16.254], [-2.815, -0.012, 16.148], [-7.196, 2.376, 16.258], [-5.659, -0.123, 16.304], [-10.242, 2.384, 16.305], [-8.698, -0.088, 16.314], [-13.26, 2.413, 16.266], [-11.778, -0.07, 16.287], [-16.183, 2.707, 16.269], [-14.768, 0.068, 16.214], [-19.077, 3.038, 16.537], [-17.676, 0.416, 16.339], [-1.458, 0.834, 13.95], [-20.406, 3.337, 13.95], [-4.373, 0.834, 13.95], [-2.915, 3.337, 13.95], [-7.288, 0.834, 13.95], [-5.83, 3.337, 13.95], [-10.203, 0.834, 13.95], [-8.746, 3.337, 13.95], [-13.118, 0.834, 13.95], [-11.661, 3.337, 13.95], [-16.034, 0.834, 13.95], [-14.576, 3.337, 13.95], [-18.949, 0.834, 13.95], [-17.491, 3.337, 13.95], [-1.458, 2.503, 11.595], [0.0, 0.0, 11.595], [-4.373, 2.503, 11.595], [-2.915, 0.0, 11.595], [-7.288, 2.503, 11.595], [-5.83, 0.0, 11.595], [-10.203, 2.503, 11.595], [-8.746, 0.0, 11.595], [-13.118, 2.503, 11.595], [-11.661, 0.0, 11.595], [-16.034, 2.503, 11.595], [-14.576, 0.0, 11.595], [-18.949, 2.503, 11.595], [-17.491, 0.0, 11.595], [-1.458, 0.834, 9.19], [-20.406, 3.337, 9.19], [-4.373, 0.834, 9.19], [-2.915, 3.337, 9.19], [-7.288, 0.834, 9.19], [-5.83, 3.337, 9.19], [-10.203, 0.834, 9.19], [-8.746, 3.337, 9.19], [-13.118, 0.834, 9.19], [-11.661, 3.337, 9.19], [-16.034, 0.834, 9.19], [-14.576, 3.337, 9.19], [-18.949, 0.834, 9.19], [-17.491, 3.337, 9.19], [-1.458, 2.503, 7.0], [0.0, 0.0, 7.0], [-4.373, 2.503, 7.0], [-2.915, 0.0, 7.0], [-7.288, 2.503, 7.0], [-5.83, 0.0, 7.0], [-10.203, 2.503, 7.0], [-8.746, 0.0, 7.0], [-13.118, 2.503, 7.0], [-11.661, 0.0, 7.0], [-16.034, 2.503, 7.0], [-14.576, 0.0, 7.0], [-18.949, 2.503, 7.0], [-17.491, 0.0, 7.0]]}, "structure_after_dft": {"cell_A": [[0.0, 5.006, 0.0], [-20.406, 0.0, 0.0], [0.0, 0.0, 31.038]], "symbols": ["Ti", "Ti", "S", "S", "S", "S", "S", "S", "Ti", "Ti", "S", "S", "S", "S", "S", "S", "Ti", "Ti", "S", "S", "S", "S", "S", "S", "Ti", "Ti", "S", "S", "S", "S", "S", "S", "Ti", "Ti", "S", "S", "S", "S", "S", "S", "Ti", "Ti", "S", "S", "S", "S", "S", "S", "Ti", "Ti", "Ti", "Ti", "Ti", "Ti", "Ti", "Ti", "Ti", "Ti", "Ti", "Ti", "Ti", "Ti", "Ti", "Ti", "Ti", "Ti", "Ti", "Ti", "Ti", "Ti", "Ti", "Ti", "Ti", "Ti", "Ti", "Ti", "Ti", "Ti", "Ti", "Ti", "Ti", "Ti", "Ti", "Ti", "Ti", "Ti", "Ti", "Ti", "Ti", "Ti", "Ti", "Ti", "Ti", "Ti", "Ti", "Ti", "Ti", "Ti", "Ti", "Ti", "Ti", "Ti", "Ti", "Ti", "Ti", "Ti", "Ti", "Ti", "Ti", "Ti", "Ti", "Ti", "Ti", "Ti", "Ti", "Ti", "Ti", "Ti"], "positions_A": [[-29.148, 5.109, 22.385], [-27.511, 7.716, 19.705], [-29.15, 6.689, 18.083], [-27.448, 6.143, 23.874], [-27.609, 9.179, 17.83], [-27.43, 9.112, 23.879], [-29.148, 7.628, 21.476], [-27.466, 5.142, 20.595], [-25.76, 5.129, 22.353], [-24.151, 7.69, 19.699], [-25.975, 6.667, 18.083], [-24.052, 6.17, 23.828], [-24.47, 9.142, 17.843], [-24.016, 9.139, 23.817], [-25.796, 7.647, 21.438], [-24.075, 5.16, 20.557], [-22.352, 5.173, 22.3], [-20.622, 7.588, 19.642], [-22.696, 6.617, 17.973], [-20.652, 6.214, 23.784], [-21.011, 9.047, 17.774], [-20.634, 9.182, 23.791], [-22.364, 7.676, 21.357], [-20.659, 5.161, 20.524], [-18.942, 5.208, 22.292], [-17.253, 7.585, 19.63], [-18.947, 6.524, 18.251], [-17.236, 6.218, 23.783], [-16.882, 9.054, 17.769], [-17.254, 9.186, 23.798], [-18.938, 7.707, 21.377], [-17.226, 5.158, 20.524], [-15.535, 5.174, 22.303], [-13.74, 7.69, 19.704], [-15.203, 6.617, 17.984], [-13.836, 6.171, 23.833], [-13.429, 9.143, 17.844], [-13.872, 9.14, 23.82], [-15.523, 7.676, 21.361], [-13.813, 5.161, 20.561], [-12.129, 5.131, 22.356], [-10.38, 7.716, 19.707], [-11.921, 6.668, 18.084], [-10.439, 6.144, 23.875], [-10.287, 9.179, 17.831], [-10.457, 9.113, 23.881], [-12.093, 7.648, 21.441], [-10.423, 5.143, 20.597], [-1.332, 2.633, 16.049], [0.175, 0.695, 16.373], [-4.18, 2.434, 16.277], [-2.654, -0.015, 16.251], [-7.207, 2.444, 16.313], [-5.67, -0.024, 16.313], [-10.283, 2.444, 16.314], [-8.745, -0.009, 16.299], [-13.309, 2.436, 16.278], [-11.821, -0.023, 16.315], [-16.157, 2.629, 16.052], [-14.838, -0.012, 16.253], [-18.948, 3.305, 16.572], [-17.671, 0.697, 16.369], [-1.458, 0.834, 13.961], [-20.406, 3.337, 13.961], [-4.373, 0.834, 13.961], [-2.915, 3.337, 13.961], [-7.288, 0.834, 13.961], [-5.83, 3.337, 13.961], [-10.203, 0.834, 13.961], [-8.746, 3.337, 13.961], [-13.118, 0.834, 13.961], [-11.661, 3.337, 13.961], [-16.034, 0.834, 13.961], [-14.576, 3.337, 13.961], [-18.949, 0.834, 13.961], [-17.491, 3.337, 13.961], [-1.458, 2.503, 11.643], [0.0, 0.0, 11.643], [-4.373, 2.503, 11.643], [-2.915, 0.0, 11.643], [-7.288, 2.503, 11.643], [-5.83, 0.0, 11.643], [-10.203, 2.503, 11.643], [-8.746, 0.0, 11.643], [-13.118, 2.503, 11.643], [-11.661, 0.0, 11.643], [-16.034, 2.503, 11.643], [-14.576, 0.0, 11.643], [-18.949, 2.503, 11.643], [-17.491, 0.0, 11.643], [-1.458, 0.834, 9.248], [-20.406, 3.337, 9.248], [-4.373, 0.834, 9.248], [-2.915, 3.337, 9.248], [-7.288, 0.834, 9.248], [-5.83, 3.337, 9.248], [-10.203, 0.834, 9.248], [-8.746, 3.337, 9.248], [-13.118, 0.834, 9.248], [-11.661, 3.337, 9.248], [-16.034, 0.834, 9.248], [-14.576, 3.337, 9.248], [-18.949, 0.834, 9.248], [-17.491, 3.337, 9.248], [-1.458, 2.503, 7.077], [0.0, 0.0, 7.077], [-4.373, 2.503, 7.077], [-2.915, 0.0, 7.077], [-7.288, 2.503, 7.077], [-5.83, 0.0, 7.077], [-10.203, 2.503, 7.077], [-8.746, 0.0, 7.077], [-13.118, 2.503, 7.077], [-11.661, 0.0, 7.077], [-16.034, 2.503, 7.077], [-14.576, 0.0, 7.077], [-18.949, 2.503, 7.077], [-17.491, 0.0, 7.077]]}}], "notes_on_the_results": {"notes": ["in the first cell, the contact's top atoms have rearranged, by up to 0.70 Å over the learned potential's relaxation and DFT's, while the slab's underside was held flat, so the barriers and the step in the vacuum level include any change that this makes in the contact", "in the second cell, the contact's top atoms have rearranged, by up to 0.71 Å over the learned potential's relaxation and DFT's, while the slab's underside was held flat, so the barriers and the step in the vacuum level include any change that this makes in the contact", "in the slab's own method the sheet's conduction edge lies at −0.38 eV from the Fermi level, so with 0.1 eV of smearing electrons enter that band and hold the Fermi level there; the electron barrier uses HSE06's edge with its spin–orbit shift, which lies at +0.37 eV from that one", "a bond in the sheet has changed by over 10%, so the barriers only say where the free sheet's edges would lie"]}, "run_times": ["starting structure from the learned potential PET-MAD, 2 runs (104 to 118 atoms): 83 to 108 s each on 16 vCPUs (AMD EPYC, Intel Xeon).", "r²SCAN+rVV10 relaxation in our DFT code, 2 runs (104 to 118 atoms): 1,622 to 1,778 s each on 60 vCPUs (AMD EPYC, Intel Xeon).", "r²SCAN+rVV10 single point in our DFT code, 2 runs (104 to 118 atoms): 153 to 325 s each on 60 vCPUs (AMD EPYC, Intel Xeon).", "r²SCAN+rVV10 single points on the whole and its two parts in our DFT code, 2 runs (104 to 118 atoms): 348 to 469 s each on 60 vCPUs (Intel Xeon)."]}